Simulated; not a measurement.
{"material": "amorphous Al₀.₈Ca₀.₂O₁.₄ on monolayer WSe₂", "family": "amorphous insulators on monolayer channels", "design": {"channel": "WSe2", "host": "Al", "guest": "Ca", "share": 0.2, "nitrogen": 0}, "what": "one cell of amorphous Al₀.₈Ca₀.₂O₁.₄", "formula": "Al40Ca10O70", "method": "Quenched from the melt with the learned potential PET-MAD, which also gave the vibrations, and relaxed with its cell in r²SCAN (our DFT code). The gap with vibrations is from one snapshot, so its difference from the gap at rest is noisy. A gap is at Γ. It passes over one filled level for every 20 anions, and up to as many empty ones that are spread over fewer than ten atoms. Our DFT code is version 0.2.0, and VASP is version 6.6.1, in our patched build r10. PET-MAD gives forces in two ways, as the gradient of its energy and by a quicker direct prediction, which needn't agree with it. This cell was quenched with the gradient, and the glasses in the method's own check against measurements with the direct forces. The optical permittivity is from r²SCAN in VASP.", "check_against_measurements": {"summary": "This method failed its check, against 20 barriers for holes by photoemission on MoS₂ and WS₂ of one or more layers. A change of insulator was 1.31 eV off (root mean square), where 0.5 was allowed and predicting no change gives 1.28. The values were 1.0 eV off, and the worst, one each of TiO₂ and ZnO, 2.5 eV. Three changes of channel on silica were 0.95 eV off, against 0.57. Six conduction edges by internal photoemission were from 0.4 eV too low to 1.4 eV too high. These figures are from before hydrogen was tethered to the anions in the melt. The channel's gap, which the barrier for electrons subtracts, is unchecked, as are the density, the permittivity and the bonds.", "properties": {}}, "caveats": ["By our own rule, a cell is partly crystallised if its cations' strongest Bragg peak is over half a perfect crystal's. Glassy ones have 0.15 to 0.4 of it, and some lie between.", "The hybrid's gaps of these glasses can miss those of real films by about 2 eV either way. Silica's is 9.9 eV against a measured 8.9 (Afanas'ev and Stesmans, 2000)."], "quench_ps": 13.8, "partly_crystallised": false, "density_g_cm3": 2.736, "optical_permittivity_zz": 2.592, "gap_ev": {"r2scan": 4.089, "hse06": 5.153, "dielectric_dependent_pbe0": 7.223, "dielectric_dependent_pbe0_with_vibrations": 6.928}, "cations": {"Al": {"anions_around": 4.15, "median_bond_angstrom": 1.778}, "Ca": {"anions_around": 5.3, "median_bond_angstrom": 2.358}}, "largest_force_left_ev_angstrom": 0.043, "structure_from_learned_potential": {"lattice_angstrom": [[11.659, 0.0, 0.0], [0.0, 11.659, 0.0], [0.0, 0.0, 11.659]], "sites_fractional": [["O", 0.891, 0.4966, 0.4806], ["O", 0.3935, 0.0865, 0.413], ["O", 0.9207, 0.9016, 0.6893], ["O", 0.3907, 0.4961, 0.6275], ["O", 0.1419, 0.0465, 0.0789], ["O", 0.7646, 0.281, 0.0793], ["O", 0.5391, 0.6317, 0.5117], ["Al", 0.3379, 0.3773, 0.5356], ["Ca", 0.7064, 0.1089, 0.135], ["Ca", 0.6486, 0.3948, 0.9777], ["O", 0.7234, 0.6068, 0.6549], ["O", 0.5003, 0.7663, 0.9468], ["O", 0.4673, 0.2874, 0.5228], ["O", 0.5024, 0.1228, 0.6619], ["Al", 0.7684, 0.9035, 0.7043], ["O", 0.7974, 0.2687, 0.6334], ["Al", 0.4908, 0.1344, 0.5133], ["Al", 0.3798, 0.0029, 0.9133], ["Ca", 0.1979, 0.0811, 0.4259], ["Ca", 0.9896, 0.75, 0.8434], ["O", 0.1854, 0.2377, 0.9158], ["Al", 0.4294, 0.6674, 0.863], ["Al", 0.4345, 0.228, 0.1035], ["Al", 0.6171, 0.8647, 0.1962], ["Al", 0.8558, 0.5227, 0.8852], ["Ca", 0.5897, 0.3018, 0.3528], ["Al", 0.2477, 0.1962, 0.7783], ["O", 0.1286, 0.6518, 0.9512], ["O", 0.3157, 0.7314, 0.537], ["Al", 0.8716, 0.9436, 0.2965], ["Al", 0.4004, 0.5345, 0.3251], ["Al", 0.9627, 0.8645, 0.5432], ["O", 0.2825, 0.257, 0.1466], ["O", 0.7668, 0.3324, 0.419], ["Ca", 0.8288, 0.6894, 0.1438], ["Ca", 0.1126, 0.5397, 0.4235], ["Al", 0.8995, 0.3308, 0.1013], ["O", 0.0199, 0.241, 0.0697], ["O", 0.8913, 0.0533, 0.1914], ["O", 0.5443, 0.1981, 0.196], ["Al", 0.6446, 0.9367, 0.4449], ["O", 0.0195, 0.6131, 0.1865], ["Al", 0.0346, 0.2825, 0.3268], ["O", 0.9136, 0.6375, 0.977], ["O", 0.0046, 0.3769, 0.6376], ["Al", 0.4311, 0.4815, 0.067], ["O", 0.3765, 0.1163, 0.0152], ["O", 0.2906, 0.0541, 0.8042], ["O", 0.1526, 0.5639, 0.6181], ["Al", 0.0918, 0.2674, 0.586], ["Al", 0.4926, 0.2833, 0.6919], ["O", 0.1632, 0.8114, 0.1418], ["Al", 0.2056, 0.8105, 0.4594], ["Al", 0.2934, 0.6132, 0.6345], ["O", 0.1163, 0.8952, 0.5501], ["O", 0.7215, 0.8961, 0.563], ["O", 0.9129, 0.9674, 0.44], ["O", 0.6678, 0.9125, 0.0605], ["Al", 0.8763, 0.3473, 0.5345], ["O", 0.5295, 0.6315, 0.7586], ["O", 0.1365, 0.4482, 0.8352], ["Al", 0.0607, 0.4924, 0.7111], ["Al", 0.2324, 0.1602, 0.0387], ["O", 0.717, 0.5821, 0.9029], ["O", 0.7981, 0.3895, 0.8414], ["O", 0.7027, 0.8136, 0.8132], ["O", 0.0732, 0.901, 0.9042], ["Al", 0.6194, 0.5733, 0.2263], ["Al", 0.0251, 0.1093, 0.1533], ["O", 0.6053, 0.2408, 0.8077], ["O", 0.7637, 0.5312, 0.243], ["O", 0.1246, 0.1658, 0.6889], ["O", 0.5071, 0.872, 0.4389], ["O", 0.2727, 0.9079, 0.368], ["Al", 0.5966, 0.0913, 0.7757], ["O", 0.9344, 0.5724, 0.7435], ["O", 0.9335, 0.8213, 0.241], ["Al", 0.0906, 0.3509, 0.9596], ["O", 0.3418, 0.4868, 0.1904], ["Al", 0.6749, 0.6617, 0.7877], ["O", 0.5407, 0.4827, 0.3179], ["O", 0.297, 0.6544, 0.782], ["Al", 0.6068, 0.8688, 0.9297], ["O", 0.1349, 0.3884, 0.3013], ["O", 0.4762, 0.9167, 0.2149], ["O", 0.5302, 0.9925, 0.8726], ["Ca", 0.8022, 0.0984, 0.5514], ["O", 0.625, 0.0896, 0.4589], ["Al", 0.04, 0.5712, 0.0449], ["O", 0.4601, 0.3457, 0.0159], ["O", 0.6416, 0.7213, 0.2147], ["Al", 0.5446, 0.5444, 0.6302], ["O", 0.9859, 0.2502, 0.4709], ["Al", 0.861, 0.6061, 0.5958], ["O", 0.0851, 0.1496, 0.2848], ["O", 0.2191, 0.2845, 0.5145], ["O", 0.1585, 0.4483, 0.0569], ["O", 0.1268, 0.7207, 0.3715], ["O", 0.3093, 0.4787, 0.4258], ["O", 0.5647, 0.5361, 0.0923], ["O", 0.3644, 0.5667, 0.9613], ["Al", 0.1629, 0.901, 0.0214], ["Al", 0.4124, 0.9528, 0.3458], ["Al", 0.8283, 0.443, 0.3395], ["Al", 0.45, 0.7294, 0.453], ["O", 0.5933, 0.4047, 0.6766], ["Al", 0.2277, 0.5632, 0.8913], ["O", 0.9551, 0.4334, 0.9935], ["O", 0.7121, 0.9327, 0.3027], ["Ca", 0.1129, 0.9783, 0.7384], ["O", 0.3476, 0.2927, 0.725], ["O", 0.3088, 0.8927, 0.9828], ["Ca", 0.3601, 0.7741, 0.1346], ["Al", 0.7147, 0.3298, 0.7385], ["Al", 0.223, 0.3932, 0.1837], ["O", 0.4034, 0.6845, 0.3155], ["O", 0.9311, 0.7205, 0.54], ["Al", 0.0664, 0.7485, 0.2367], ["O", 0.7307, 0.0429, 0.7409], ["O", 0.9214, 0.356, 0.2521]]}, "structure_after_r2scan": {"lattice_angstrom": [[11.816, -0.014, 0.093], [-0.014, 11.795, 0.198], [0.093, 0.198, 11.328]], "sites_fractional": [["O", 0.8911, 0.4991, 0.4785], ["O", 0.3941, 0.0843, 0.4122], ["O", 0.9195, 0.9004, 0.6893], ["O", 0.3908, 0.494, 0.6329], ["O", 0.1413, 0.0489, 0.0775], ["O", 0.7625, 0.2828, 0.0875], ["O", 0.5385, 0.6367, 0.5185], ["Al", 0.3357, 0.3693, 0.5468], ["Ca", 0.7053, 0.1061, 0.1276], ["Ca", 0.6502, 0.405, 0.9896], ["O", 0.7302, 0.609, 0.6587], ["O", 0.4916, 0.7668, 0.9464], ["O", 0.4683, 0.2876, 0.5162], ["O", 0.507, 0.1241, 0.6607], ["Al", 0.7688, 0.904, 0.7056], ["O", 0.8005, 0.2684, 0.6415], ["Al", 0.4911, 0.1366, 0.5079], ["Al", 0.3802, 0.0069, 0.9122], ["Ca", 0.2025, 0.0836, 0.4162], ["Ca", 0.0001, 0.7477, 0.8385], ["O", 0.1936, 0.2435, 0.9197], ["Al", 0.4284, 0.6652, 0.8634], ["Al", 0.4366, 0.2271, 0.1043], ["Al", 0.6166, 0.8626, 0.1958], ["Al", 0.8582, 0.5251, 0.886], ["Ca", 0.6004, 0.3036, 0.3462], ["Al", 0.2466, 0.1994, 0.7776], ["O", 0.1314, 0.6469, 0.951], ["O", 0.3166, 0.7332, 0.5326], ["Al", 0.868, 0.9393, 0.2916], ["Al", 0.3985, 0.5306, 0.3323], ["Al", 0.9646, 0.8658, 0.5409], ["O", 0.2855, 0.252, 0.1537], ["O", 0.7722, 0.3339, 0.4205], ["Ca", 0.8218, 0.6909, 0.1344], ["Ca", 0.1115, 0.5402, 0.4173], ["Al", 0.8974, 0.33, 0.0976], ["O", 0.0133, 0.2401, 0.0609], ["O", 0.8895, 0.0495, 0.1821], ["O", 0.5466, 0.1942, 0.195], ["Al", 0.6426, 0.9411, 0.4438], ["O", 0.0188, 0.6088, 0.1945], ["Al", 0.0299, 0.2812, 0.326], ["O", 0.9198, 0.6371, 0.9764], ["O", 0.0091, 0.3801, 0.6337], ["Al", 0.4298, 0.4819, 0.0713], ["O", 0.3795, 0.1191, 0.0144], ["O", 0.2911, 0.0596, 0.8019], ["O", 0.1536, 0.5682, 0.6151], ["Al", 0.0905, 0.2662, 0.5864], ["Al", 0.4967, 0.28, 0.6883], ["O", 0.1562, 0.8113, 0.142], ["Al", 0.2064, 0.812, 0.4559], ["Al", 0.2948, 0.6099, 0.6281], ["O", 0.1169, 0.897, 0.5465], ["O", 0.7205, 0.9018, 0.5626], ["O", 0.9132, 0.9678, 0.4346], ["O", 0.6693, 0.9063, 0.0549], ["Al", 0.8783, 0.3493, 0.5383], ["O", 0.5346, 0.6186, 0.7693], ["O", 0.1412, 0.4479, 0.8332], ["Al", 0.0627, 0.4927, 0.709], ["Al", 0.2373, 0.1597, 0.0426], ["O", 0.7242, 0.5886, 0.9153], ["O", 0.7897, 0.3972, 0.8449], ["O", 0.6953, 0.8111, 0.8115], ["O", 0.0738, 0.8992, 0.9026], ["Al", 0.615, 0.576, 0.2316], ["Al", 0.0212, 0.1093, 0.1478], ["O", 0.605, 0.2365, 0.81], ["O", 0.7575, 0.5282, 0.2371], ["O", 0.118, 0.1717, 0.7015], ["O", 0.5077, 0.8734, 0.438], ["O", 0.2762, 0.9088, 0.3592], ["Al", 0.6001, 0.0903, 0.7758], ["O", 0.9382, 0.5698, 0.7426], ["O", 0.9258, 0.816, 0.2384], ["Al", 0.0931, 0.3505, 0.9604], ["O", 0.3406, 0.4794, 0.1978], ["Al", 0.6763, 0.6595, 0.7914], ["O", 0.538, 0.4816, 0.3269], ["O", 0.301, 0.6544, 0.7775], ["Al", 0.6006, 0.8651, 0.9272], ["O", 0.1343, 0.3821, 0.3084], ["O", 0.4784, 0.9169, 0.2094], ["O", 0.5278, 0.9912, 0.8724], ["Ca", 0.803, 0.1035, 0.5463], ["O", 0.6246, 0.0927, 0.4525], ["Al", 0.0406, 0.5679, 0.0487], ["O", 0.4627, 0.3499, 0.0198], ["O", 0.6421, 0.7214, 0.2222], ["Al", 0.5392, 0.5403, 0.6349], ["O", 0.9828, 0.2479, 0.475], ["Al", 0.8638, 0.6079, 0.5947], ["O", 0.0772, 0.1509, 0.2815], ["O", 0.2203, 0.2748, 0.5158], ["O", 0.1559, 0.4429, 0.0626], ["O", 0.1259, 0.7234, 0.3725], ["O", 0.3034, 0.4784, 0.4367], ["O", 0.5581, 0.5422, 0.0963], ["O", 0.361, 0.564, 0.9636], ["Al", 0.1609, 0.9054, 0.0214], ["Al", 0.415, 0.9553, 0.3426], ["Al", 0.8311, 0.4465, 0.3361], ["Al", 0.4521, 0.7308, 0.4507], ["O", 0.5942, 0.4018, 0.6725], ["Al", 0.2295, 0.5616, 0.8896], ["O", 0.9566, 0.4345, 0.99], ["O", 0.7106, 0.9335, 0.2987], ["Ca", 0.1138, 0.9833, 0.7358], ["O", 0.3485, 0.2914, 0.7126], ["O", 0.3058, 0.9002, 0.9861], ["Ca", 0.353, 0.7798, 0.1391], ["Al", 0.7129, 0.3304, 0.7428], ["Al", 0.2247, 0.3865, 0.1893], ["O", 0.4066, 0.6794, 0.3138], ["O", 0.9335, 0.7235, 0.5387], ["Al", 0.0581, 0.7464, 0.2376], ["O", 0.7325, 0.0412, 0.7436], ["O", 0.9239, 0.3605, 0.2484]]}, "run_times": ["r²SCAN and HSE06 on the channel in our DFT code, 2 runs (3 to 12 atoms): 24 to 45 s each on 16 vCPUs (AMD EPYC, Intel Xeon).", "melt and quench of the film with PET-MAD, 16 runs (156 atoms): 1,001 to 3,223 s each on 4 vCPUs (AMD EPYC, Intel Xeon).", "relaxation of the sheet on the film with PET-MAD and D3, 16 runs (192 atoms): 408 to 915 s each on 4 vCPUs (AMD EPYC, Intel Xeon).", "r²SCAN+rVV10 relaxation of the stack in our DFT code, 16 runs (192 atoms): 63 to 142 s each on 16 vCPUs (AMD EPYC, Intel Xeon).", "melt, quench and vibrations of the glass with PET-MAD, on its energy's gradient, 6 runs (120 atoms): 3,834 to 4,713 s each on 4 vCPUs (AMD EPYC, Intel Xeon).", "r²SCAN relaxation of the glass in our DFT code, 6 runs (120 atoms): 92 to 249 s each on 16 vCPUs (AMD EPYC, Intel Xeon).", "levels of the glass in our DFT code, once with HSE06 and twice with dielectric-dependent PBE0, 6 runs (120 atoms): 157 to 395 s each on 16 vCPUs (AMD EPYC, Intel Xeon)."]}